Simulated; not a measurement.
{"formula": "Na2FeTcF8", "space_group": "Cmmm", "property": "electric field gradients and quadrupole couplings", "method": {"name": "r²SCAN+U (U = 2.5 eV on Fe)", "program": "dft", "known_error": "In our tests on 74 crystals, none a known magnet or with a U, 83 quadrupole couplings lay typically 10% from the measured ones, but small ones can be far off, and in four salts with nearly degenerate d orbitals Fe's Mössbauer splittings were mostly 1.6 to 3 times too large."}, "notes": ["The gradients are for atoms at rest. Vzz is the tensor's principal value of largest size. A coupling is the size of eQVzz/h, for the isotope's tabulated quadrupole moment Q (Stone, IAEA, INDC(NDS)-0833, 2021). A site's number counts its element's sites in the structure's order.", "The gradients are those of the magnetic state, whose order, uneven filling of the orbitals or slight distortion can give a site a gradient or an asymmetry that the structure's symmetry forbids. Where it makes a site's atoms differ, the largest is given. An NQR line leaves out the hyperfine field of that order, which would split it.", "The remaining notes are on the crystal's structure and ground state.", "r²SCAN+U can choose the wrong magnetic order, or give one to a crystal that really has none."], "caution": "Some of these results are doubtful; see the notes after them.", "values": {"sites": {"Na": {"Vzz_1e21_V_per_m2": 0.65, "asymmetry": 0.21, "Vzz_axis": "along b (towards a neighbouring F)", "isotope": "23Na", "quadrupole_coupling_size_MHz": 1.62, "highest_NQR_line_MHz": 0.817}, "Fe": {"Vzz_1e21_V_per_m2": 6.15, "asymmetry": 0.84}, "Tc": {"Vzz_1e21_V_per_m2": 5.12, "asymmetry": 0.68, "isotope": "99Tc", "quadrupole_coupling_size_MHz": 16.0, "highest_NQR_line_MHz": 2.56}, "F1": {"Vzz_1e21_V_per_m2": 6.06, "asymmetry": 0.13}, "F2": {"Vzz_1e21_V_per_m2": 10.8, "asymmetry": 0.08}, "F3": {"Vzz_1e21_V_per_m2": 10.1, "asymmetry": 0.53}}}, "structure": {"cell": {"a": 6.83, "b": 7.163, "c": 6.672}, "sites": [["Na", "4k", 0, 0, 0.2412], ["Fe", "2b", 0.5, 0, 0], ["Tc", "2c", 0.5, 0, 0.5], ["F", "4g", 0.2235, 0, 0], ["F", "4h", 0.2171, 0, 0.5], ["F", "8n", 0, 0.3209, 0.2794]], "relaxed_in": "r²SCAN+U (U = 2.5 eV on Fe)", "starting_structure": "a calculated one from the Alexandria database"}, "ground_state": {"method": "r²SCAN+U", "program": "dft", "energy_above_hull_meV_per_atom": 38, "magnetic_order": "ferrimagnetic", "kind_of_order_is_decided_in_this_method": false}, "notes_on_the_results": {"notes": ["Where the asymmetry is near 1, Vzz's sign and axis say little.", "The remaining notes are on the crystal's structure and ground state.", "The magnetic order is undecided, since the lowest states are too close to rank with confidence.", "The electrons with a U may settle in several states, and this is the lowest that a search found in this cell.", "The crystal has moments on Tc, which has no U, and in our tests on such compounds the gap in r²SCAN+U was typically a third of HSE06's."]}, "run_times": {"this_property": ["r²SCAN+U single point with electric field gradients (12 atoms, 256 k-points, spin-polarised): 88 s on 4 vCPUs (Intel Xeon)."]}}